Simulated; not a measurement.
{"formula": "KNiGa2(PO4)3·2H2O", "space_group": "C2/c", "property": "magnetic ground state among collinear orders", "method": {"name": "r²SCAN+U (U = 2.4 eV on Ni)", "program": "dft", "known_error": "On oxides and halides with a U in our tests, it told rightly whether a magnet has a net moment or is an antiferromagnet in 158 of 184, missed measured ordered moments by 0.3 μB on average, and gave an order to 10 of 11 that really have none. Its competing phases and elements may have used one too. Put on one zero, their energies agreed within 0.13 meV per atom in nine of ten, but about one magnetic run in fifty ended in another state."}, "notes": ["The moments are spins alone, and a site's is that within a sphere whose radius is about 0.4 of its atom's shortest bond.", "In our tests on oxides of divalent Mn or Ni, the gap in r²SCAN with a U was mostly too narrow, by up to 1.8 eV."], "caution": "Some of these results are doubtful; see the notes after them.", "structure": {"cell": {"a": 13.237, "b": 10.138, "c": 8.839, "beta": 107.56}, "sites": [["K", "4e", 0, 0.1356, 0.25], ["Ni", "4e", 0, 0.7748, 0.25], ["Ga", "8f", 0.172, 0.4248, 0.5687], ["H", "8f", 0.1403, 0.2763, 0.0462], ["H", "8f", 0.1436, 0.128, 0.9975], ["P", "4e", 0, 0.5014, 0.25], ["P", "8f", 0.2095, 0.1265, 0.6806], ["O", "8f", 0.0576, 0.4086, 0.3852], ["O", "8f", 0.0737, 0.4007, 0.7004], ["O", "8f", 0.099, 0.1005, 0.6905], ["O", "8f", 0.0966, 0.2037, 0.9878], ["O", "8f", 0.2049, 0.4098, 0.1606], ["O", "8f", 0.2243, 0.0426, 0.5433], ["O", "8f", 0.2372, 0.2716, 0.6591]], "relaxed_in": "r²SCAN+U (U = 2.4 eV on Ni)", "starting_structure": "a measured one from the Crystallography Open Database"}, "values": {"magnetic_order": "ferromagnetic", "kind_of_order_is_decided_in_this_method": false, "net_moment_μB_per_formula_unit": 2.0, "magnetisation_T": 0.082, "site_moments_μB": {"Ni": 1.73}}, "ground_state": {"method": "r²SCAN+U", "program": "dft", "energy_above_hull_meV_per_atom": 0}, "notes_on_the_results": {"notes": ["The lowest orders that were compared lie within 1 meV per magnetic atom of each other, so in this method the crystal would order only below about 10 K, if at all, unless other pairs of spins couple more strongly.", "The magnetic order is undecided, since the lowest states are too close to rank with confidence. One of them has opposed spins and no net moment, and the values are for another.", "This is the lowest state found from ten collinear starts. With the full k-points, and relaxed only where that promised a gain, the best other state, in which the share of Ni–Ni pairs that are opposed is all at 6.36 Å and all at 6.78 Å, lies within 0.1 meV per Ni of it. The gap depends on the order: in r²SCAN+U and on the same k-points, another state, with opposed spins and no net moment, has a gap that is 0.06 eV wider."]}}